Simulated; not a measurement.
{"formula": "FeRu2(CO)6Cl6·8H2O", "space_group": "P-1", "property": "Mössbauer parameters", "of": {"nucleus": "99Ru"}, "method": {"name": "r²SCAN+rVV10", "program": "dft", "known_error": "In our tests its isomer shifts missed 11 measured ones by 0.06 mm/s on average, of a range of 1.9."}, "notes": ["The hyperfine field rests on the calculated magnetic order, leaves out its orbital and dipolar parts, which can be as large, and isn't given as a value. In our tests on two oxides, with parallel spins, it was 0.9 and 2.9 times the measured one.", "The isomer shift is against Ru metal, from the density at the nucleus by a straight line that is fitted to the measured shifts of 11 sites. Four of those are complex ions, which we calculated in salts of our own choice. We haven't compared this nucleus's calculated couplings with measured ones.", "The gradients are those of the magnetic state, whose order, uneven filling of the orbitals or slight distortion can give a site a gradient or an asymmetry that the structure's symmetry forbids.", "Where the asymmetry is near 1, the signs and Vzz's axis say little.", "The remaining notes are on the crystal's structure and ground state.", "In our tests on oxides, the gap in r²SCAN with a U missed measured ones by 0.5 eV on average, and was about as often too wide as too narrow.", "r²SCAN+U+rVV10 can choose the wrong magnetic order, or give one to a crystal that really has none."], "caution": "The crystal's structure or ground state is in some doubt; see the notes after the results.", "structure": {"cell": {"a": 6.123, "b": 7.074, "c": 14.734, "alpha": 90.68, "beta": 99.04, "gamma": 115.61}, "sites": [["Fe", "1a", 0, 0, 0], ["Ru", "2i", 0.25, 0.3838, 0.6709], ["H", "2i", 0.046, 0.0345, 0.185], ["H", "2i", 0.0936, 0.5039, 0.1295], ["H", "2i", 0.236, 0.7475, 0.025], ["H", "2i", 0.283, 0.404, 0.0262], ["H", "2i", 0.3329, 0.8702, 0.939], ["H", "2i", 0.3127, 0.1696, 0.1682], ["H", "2i", 0.2726, 0.3528, 0.922], ["H", "2i", 0.3728, 0.6531, 0.1501], ["C", "2i", 0.0949, 0.7829, 0.3411], ["C", "2i", 0.2139, 0.5959, 0.6037], ["C", "2i", 0.2635, 0.2409, 0.5656], ["O", "2i", 0.1594, 0.0476, 0.1432], ["O", "2i", 0.1917, 0.7224, 0.5616], ["O", "2i", 0.2362, 0.5721, 0.0998], ["O", "2i", 0.2256, 0.8522, 0.9828], ["O", "2i", 0.2777, 0.2962, 0.9818], ["O", "2i", 0.2791, 0.1557, 0.5028], ["O", "2i", 0.2991, 0.8927, 0.351], ["Cl", "2i", 0.2728, 0.5747, 0.8145], ["Cl", "2i", 0.3015, 0.1138, 0.7621], ["Cl", "2i", 0.307, 0.4201, 0.3123]], "relaxed_in": "r²SCAN+U+rVV10 (U = 2.5 eV on Fe)", "starting_structure": "a measured one from the Crystallography Open Database"}, "values": {"sites": {"Ru": {"isomer_shift_mm_per_s": -0.09, "quadrupole_coupling_mm_per_s": -0.25, "Vzz_1e21_V_per_m2": -3.25, "asymmetry": 0.82, "Vzz_axis": "at 73° to its shortest bond (to C)", "contact_hyperfine_field_T": null}}}, "ground_state": {"method": "r²SCAN+U+rVV10", "program": "dft", "energy_above_hull_meV_per_atom": 20, "magnetic_order": "ferromagnetic", "kind_of_order_is_decided_in_this_method": false}, "notes_on_the_results": {"notes": ["The parameters are for atoms at rest. Velocities are for the γ ray of 89.4 keV. They are calculated without the U, on the structure and in the magnetic order that r²SCAN+U+rVV10 gave. The coupling is eQVzz, for the excited level's tabulated quadrupole moment Q of +231 mb (Stone, IAEA, INDC(NDS)-0833, 2021).", "At Ru the calculation gives a contact hyperfine field of zero.", "By Löwdin's projections, Ru's d orbitals hold 6.92 electrons, and dxy + dx²−y² − (dxz + dyz)/2 − dz² is −0.03, with z along the axis of Vzz. These counts move charge from anions to cations, so they compare only between sites with like neighbours, and to about 0.03 electron. A positive imbalance makes Vzz more positive, but uneven p orbitals, which aren't counted, often outweigh it.", "The remaining notes are on the crystal's structure and ground state.", "The magnetic order is undecided, since the lowest states are too close to rank with confidence.", "The electrons with a U may settle in several states, and this is the lowest that a search found in this cell."]}, "run_times": {"this_property": ["r²SCAN+rVV10 single point, 3 runs (45 atoms, spin-polarised): from 41 s (24 k-points) to 92 s (72 k-points) on 16 vCPUs (Intel Xeon), summing to 3.6 min.", "r²SCAN+rVV10 single point with electric field gradients (45 atoms, 72 k-points, spin-polarised): 65 s on 16 vCPUs (Intel Xeon).", "Together these used 76 vCPU-minutes."]}}